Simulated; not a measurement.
{"formula": "Ag2PHSe4", "space_group": "P1", "property": "effective masses", "method": {"name": "r²SCAN without spin–orbit coupling or phonons, as the bare bands' conductivity masses, averaged over each edge's carriers at 300 K", "program": "The DFT code and BoltzTraP2 26.3.1", "known_error": "In our tests against HSE06 with spin–orbit coupling, r²SCAN's mean masses were 8% off for the electrons of 12 semiconductors and 13% off for the holes of nine, which were mostly too light."}, "notes": ["A carrier's mass is the harmonic mean over directions.", "The distance to the next band is the least at one k-point, among the states within 0.1 eV of the edge.", "Coordinates of k are in the reciprocal axes of the conventional cell.", "The remaining notes are on the crystal's structure and ground state.", "r²SCAN puts Cu's and Ag's filled d levels too high, so such a compound's gap is typically 0.6 to 1.1 eV too narrow, and can close."], "structure": {"cell": {"a": 5.83, "b": 5.93, "c": 6.558, "alpha": 114.52, "beta": 112.57, "gamma": 94.49}, "sites": [["Ag", "1a", 0, 0, 0], ["Ag", "1a", 0.1785, 0.8851, 0.5822], ["P", "1a", 0.7509, 0.2772, 0.5467], ["H", "1a", 0.5306, 0.432, 0.1834], ["Se", "1a", 0.1243, 0.5841, 0.7801], ["Se", "1a", 0.4185, 0.4131, 0.3456], ["Se", "1a", 0.6431, 0.2087, 0.8088], ["Se", "1a", 0.7642, 0.9207, 0.2596]], "relaxed_in": "r²SCAN", "starting_structure": "a calculated one from the Alexandria database"}, "values": {"electron_mass_mₑ": 0.31, "electron_masses_by_direction_mₑ": {"at 22° from the normal to the bc plane": 0.23, "at 10° from [1−11]": 0.31, "at 18° from [1−1−1]": 0.47}, "electron_density_of_states_mass_mₑ": 0.31, "effective_density_of_conduction_states_at_300_K_per_cm3": 4.4e+18, "conduction_bottom_at": "Γ", "distance_to_the_next_conduction_band_eV": 0.62, "hole_mass_mₑ": 1.1, "hole_masses_by_direction_mₑ": {"at 21° from [111]": 0.69, "at 12° from [10−1]": 1.0, "at 9° from [1−11]": 4.0}, "hole_density_of_states_mass_mₑ": 1.6, "effective_density_of_valence_states_at_300_K_per_cm3": 5e+19, "valence_top_at": "zone-boundary point k = (0.5, −0.5, 0)", "distance_to_the_next_valence_band_eV": 0.46}, "ground_state": {"method": "r²SCAN", "program": "dft", "energy_above_hull_meV_per_atom": 18, "magnetic_order": "none"}, "run_times": {"this_property": ["r²SCAN single point with band energies, 5 runs (8 atoms, 4×4×4 k-mesh): from 10 s (bands at 148 k-points) to 22 s (bands at 320 k-points) on 16 vCPUs (Intel Xeon), summing to 78 s.", "r²SCAN single point with band energies (8 atoms, 4×4×4 k-mesh, bands at 1 k-point): 16 s on 4 vCPUs (Intel Xeon).", "BoltzTraP2, band interpolation and Boltzmann transport (8 atoms, 3 bands, 670 irreducible k-points): 8 s on 4 vCPUs (AMD EPYC).", "Together these used 22 vCPU-minutes."]}}